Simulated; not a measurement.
{"formula": "La2MgAlN", "space_group": "P4/mmm", "property": "orbital make-up of the electronic states", "method": {"name": "r²SCAN, with Löwdin's projections of the states", "program": "our DFT code", "known_error": "In our tests on 61 crystals, our DFT code and VASP agreed within 0.05 eV on a centre and 1 point on a share nine times in ten, but another choice of orbitals often changes a share by 10 to 60% of itself, and typically moves a centre by 0.1 eV, or by 0.3 for an early metal's d and 0.7 for a metal's p."}, "notes": ["Our DFT code projects the states on free atoms' orbitals, made orthogonal by Löwdin's method, and our own script averages over energy, so counts and shares are approximate.", "A shell's centre is the mean energy of the middle 80% of its filled states, over all its element's atoms, and its marks are the means around their 10% and 90% points. Its count includes its share of the bonds, so a formally empty shell has one too.", "What a shell has below the lowest energy that is counted, as in the 2s bands of N, O and F, is left out, so its count can be short.", "Energies are from the Fermi level, and states are counted down to −12 eV. A shell may have gaps between its marks, so its centre is a mean and needn't be a level. Weight in a distant band can pull a mark far out, and the centre too.", "Densities of states are of both spins, and are converged to about 5%, except beside narrow peaks and in dips. Those at the Fermi level are averaged over about 0.1 eV, so beside a steep edge they take in its tail.", "The rest of the states lies in shells that aren't named, such as most elements' outer s, or in no orbital, as between the atoms. Most metals' empty p shells aren't projected on, so their neighbours' counts and shares take in part of that weight.", "The d shell of La is wide enough to take in part of the neighbours' states, so its weight in the filled states and at the Fermi level can be too high.", "The f shell of La is empty in the free atom, so its count is mixed in from other states, and its weight in the filled states and at the Fermi level depends much on the projection."], "values": {"filled_shells": {"La 5d": {"electrons_per_atom": 2.0, "centre_eV": -2.04, "lower_mark_eV": -4.6, "upper_mark_eV": -0.4}, "La 4f": {"electrons_per_atom": 0.2, "centre_eV": -1.74, "lower_mark_eV": -3.9, "upper_mark_eV": -0.3}, "Al 3p": {"electrons_per_atom": 2.4, "centre_eV": -1.07, "lower_mark_eV": -2.2, "upper_mark_eV": -0.3}, "N 2p": {"electrons_per_atom": 4.2, "centre_eV": -3.14, "lower_mark_eV": -4.5, "upper_mark_eV": -1.7}}, "states_at_the_fermi_level_per_eV_per_atom": 0.26, "mean_states_per_eV_per_atom_in_ranges_from_the_fermi_level": {"−1.5 to 0 eV": 0.61, "−0.3 to 0 eV": 0.33, "0 to 0.3 eV": 0.27, "0 to 1.5 eV": 0.53}, "shares_at_the_fermi_level_percent": {"La 5d": 53, "Al 3p": 26, "La 4f": 7, "N 2p": 3, "the rest": 12}, "states_at_the_fermi_level_per_eV_per_atom_of_its_element": {"La 5d": 0.34, "La 4f": 0.044, "Al 3p": 0.33, "N 2p": 0.034}}, "structure": {"cell": {"a": 5.149, "c": 4.388}, "sites": [["La", "2e", 0, 0.5, 0.5], ["Mg", "1a", 0, 0, 0], ["Al", "1c", 0.5, 0.5, 0], ["N", "1b", 0, 0, 0.5]], "relaxed_in": "r²SCAN", "starting_structure": "a calculated one from the Alexandria database"}, "ground_state": {"method": "r²SCAN", "program": "our DFT code", "energy_above_hull_meV_per_atom": 92, "magnetic_order": "none"}, "notes_on_the_results": {"notes": ["Within 1.5 eV of the Fermi level the density of states, per eV and atom and averaged over about 0.1 eV, is highest (0.82) at −0.40 eV. It stays above half of that from −2.28 to −0.23 eV, which reaches beyond those 1.5 eV. Within 1.5 eV of the Fermi level it is lowest (0.24) at +0.05 eV."]}, "run_times": {"this_property": ["Our DFT code, r²SCAN single point with density of states (5 atoms, 392 k-points, 2,535-point k-mesh for the density of states): 42 s on 4 vCPUs (Intel Xeon)."]}}